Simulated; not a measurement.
{"formula": "Cu2ZnGeSe4", "space_group": "I-42m", "property": "point defect", "of": {"defect": "Cu on Zn's site"}, "method": {"name": "r²SCAN supercell at one k-point, searched from several starting structures in PBEsol, corrected for its size, and set against HSE06's band edges, with the energies of the states that are stable or nearly so from a larger supercell of 128 atoms", "program": "VASP 6.6.1, with our DFT code for the band edges and the permittivity, and pydefect 0.10.1 for the correction", "known_error": "This sort of defect wasn't checked systematically, but donors' levels deeper than 0.1 eV were 0.4 eV from measured ones on average, and anion vacancies' 0.6 eV; formation energies were 0.5 eV off for Schottky and Frenkel pairs, nearly all in halides, and a like calculation of neutral oxygen vacancies was 0.8 eV off; those tests had no larger supercell and no host whose gap r²SCAN closes."}, "notes": ["Charges from +1 to −3 were calculated, in a supercell of 48 atoms whose images lie 10.4 Å apart. There, at one mean-value k-point, away from Γ, VASP relaxed 13 defect structures with PBEsol, and then, with r²SCAN, the best at each charge that the defect held. A relaxation stops, often at its first step in the second functional, once it is predicted to gain under 4 meV more in the first or 8 meV in the second, and that gain is counted. One that runs out of steps may have up to 50 meV left. The size correction (after Kumagai and Oba) uses a static permittivity of 12.8 to 13.3 by axis, from our DFT code's perturbation theory with r²SCAN. That functional gives this crystal a direct gap of only 0.09 eV, so the permittivity is a rough one, from a coarse k-mesh that avoids the points of high symmetry.", "Where Cu has a partly filled d or f shell, its levels are less sure, since r²SCAN misplaces such a shell.", "The remaining notes are on the crystal's structure and ground state.", "Another structure of this formula, one from our own calculations in space group I-4, lies 5 meV per atom below the crystal.", "r²SCAN puts Cu's and Ag's filled d levels too high, so such a compound's gap is typically 0.6 to 1.1 eV too narrow, and can close."], "caution": "Some of these results are doubtful; see the notes after them.", "values": {"host_band_gap_eV": 0.8, "stable_charges": [0, -1], "transition_levels": [{"charges": "0/-1", "above_valence_band_eV": 0.06, "below_conduction_band_eV": 0.74, "kind": "probably a shallow acceptor"}], "formation_energy_with_fermi_level_at_valence_band_top_eV": {"0": 0.45, "-1": 0.51}, "formation_energy_with_fermi_level_in_mid_gap_eV": 0.11, "growth_for_these_energies": {"favours_the_defect": "most", "chemical_potentials_from_elements_at_0_K_eV": {"Cu": -0.2, "Zn": -1.23}, "in_equilibrium_with": ["the phases into which the crystal would decompose, in its place", "solid ZnSe from the Materials Project", "solid Cu₅Ge₂Se₇ (structure by analogy)"]}, "unpaired_electrons": {"0": 1, "-1": 0}}, "structure": {"cell": {"a": 5.58, "c": 11.187}, "sites": [["Cu", "4d", 0, 0.5, 0.25], ["Zn", "2a", 0, 0, 0], ["Ge", "2b", 0, 0, 0.5], ["Se", "8i", 0.2451, 0.2451, 0.3709]], "relaxed_in": "r²SCAN", "starting_structure": "a calculated one from the Materials Project"}, "ground_state": {"method": "r²SCAN", "program": "our DFT code", "energy_above_hull_meV_per_atom": 8, "magnetic_order": "none"}, "notes_on_the_results": {"notes": ["Aligned by the mean electrostatic potential, HSE06's valence-band top lies 0.54 eV below r²SCAN's, and its conduction-band bottom 0.16 eV above r²SCAN's, whose gap is 0.10 eV with the supercell's settings. Unless it is said below, a deep level stays put while those edges move, so its depth changes by that edge's shift.", "With r²SCAN, VASP also relaxed the states that are stable or nearly so in a larger supercell, of 128 atoms whose images lie 15.8 Å apart, and corrected them likewise. That changed their energies by −0.17 eV at 0 and −0.02 eV at −1. The results include those changes, while the structures and any other state's energy are the first cell's. Counting from the valence-band top, the first cell alone gave (0/−1) shallow, about 0.04 eV from the valence-band top by a hydrogen-like model.", "At a charge of 0 the hole has a wide orbital made of the band's own states, so that hole's energy is counted from the valence-band top, and moves with it from r²SCAN to HSE06.", "At a charge of −1, it has 4 Se at 2.41 Å, where Zn had 4 Se at 2.48 Å. At a charge of 0, with one unpaired electron, it has 4 Se at 2.41 Å, where Zn had 4 Se at 2.48 Å.", "These energies put the crystal 8 meV per atom above its competing phases of other formulas, which is within the functional's error, so it is taken as level with them, which narrows the chemical potentials' range or fixes them.", "With the Fermi level at the valence-band top, the formation energy is 1.02 eV at a charge of +1. By these runs that charge is never stable, and in a larger cell the defect may not keep it.", "With the Fermi level less than 0.29 eV below the conduction-band bottom its energy is below zero, so it would form until it had pushed the Fermi level back.", "The level (0/−1) is probably shallow, since nearly all of its depth is the correction for the cell's size. Only the nearest neighbours are listed, so longer bonds may be left out."]}, "run_times": {"this_property": ["Our DFT code, r²SCAN single point (8 atoms, 75 k-points): 7 s on 4 vCPUs (AMD EPYC).", "Our DFT code, HSE06 single point with band energies, 2 runs (8 atoms, 5×5×5 k-mesh): 74 s (bands at 2 k-points) and 80 s (bands at 3 k-points) on 16 vCPUs (AMD EPYC).", "Our DFT code, HSE06 single point (8 atoms, 5×5×5 k-mesh): 39 s on 16 vCPUs (AMD EPYC).", "Our DFT code, r²SCAN single point with band energies (8 atoms, 147 k-points, bands at 4 k-points): 9 s on 4 vCPUs (AMD EPYC).", "Our DFT code, r²SCAN DFPT permittivity and Born charges with their ground state (8 atoms, 75 k-points): 11 min on 4 vCPUs (AMD EPYC).", "Our DFT code, r²SCAN DFPT Γ-point phonons with their ground state (8 atoms, 75 k-points): 12 min on 16 vCPUs (AMD EPYC).", "pydefect, finite-size charge corrections, 14 runs: 1 to 3 s each on 4 vCPUs (AMD EPYC), summing to 34 s.", "Its runs, timed or not, include those on the perfect crystal, and any on an element, but not those behind its hull of competing phases."]}}